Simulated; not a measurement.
{"formula": "Mg2SiO4", "space_group": "Fd-3m", "property": "point defect", "of": {"defect": "Li on Mg's site"}, "method": {"name": "r²SCAN supercell at one k-point, searched from several starting structures in PBEsol, corrected for its size, and set against HSE06's band edges", "program": "VASP 6.6.1, with our DFT code for the band edges and the permittivity, and pydefect 0.10.1 for the correction", "known_error": "Twenty-four acceptors' levels were 0.26 eV from measured ones on average, and mostly too deep, and localised holes were up to 0.8 eV too deep; formation energies were 0.5 eV off for Schottky and Frenkel pairs, nearly all in halides, and a like calculation of neutral oxygen vacancies was 0.8 eV off."}, "notes": ["The remaining notes are on the crystal's structure and ground state.", "A real form can lie above another if it is made at high pressure or temperature. DFT can also misrank two forms, as r²SCAN puts rutile above anatase, and hcp Co above bcc.", "The gap in r²SCAN is typically 20 to 30% too narrow, by our tests."], "caution": "Some of these results are doubtful; see the notes after them.", "values": {"host_band_gap_eV": 6.98, "stable_charges": [0, -1], "further_charges_may_be_stable": true, "transition_levels": [{"charges": "0/-1", "above_valence_band_eV": 1.87, "below_conduction_band_eV": 5.11, "kind": "hole localised at the defect"}], "formation_energy_with_fermi_level_at_valence_band_top_eV": {"+1": 2.14, "0": 1.53, "-1": 3.4}, "formation_energy_with_fermi_level_in_mid_gap_eV": -0.09, "growth_for_these_energies": {"favours_the_defect": "most", "chemical_potentials_from_elements_at_0_K_eV": {"Li": -2.97, "Mg": -4.8}, "in_equilibrium_with": ["the phases into which the crystal would decompose, in its place", "solid Mg₁₄Si₅O₂₄", "solid MgSiO₃ from the Materials Project", "solid Mg₃₂Si₁₆O₆₃(O₂)", "solid Li₂MgSiO₄ from the Materials Project"]}, "unpaired_electrons": {"0": 1, "-1": 0}, "capture_of_a_carrier": {"charge_before": 0, "captures": "electron", "zero_phonon_line_eV": 5.11, "relaxation_energy_eV": 1.4, "mean_phonon_energy_meV": 79, "huang_rhys_factor": 17.6, "classical_barrier_to_nonradiative_capture_eV": 2.47, "emission_peak_if_radiative_eV": 3.71, "emission_width_at_300_K_eV": 0.82}}, "structure": {"origin_choice": 2, "cell": {"a": 8.061}, "sites": [["Mg", "16c", 0, 0, 0], ["Si", "8b", 0.375, 0.375, 0.375], ["O", "32e", 0.2558, 0.2558, 0.2558]], "relaxed_in": "r²SCAN", "starting_structure": "a calculated one from the Materials Project"}, "ground_state": {"method": "r²SCAN", "program": "our DFT code", "energy_above_hull_meV_per_atom": 55, "magnetic_order": "none"}, "notes_on_the_results": {"notes": ["Charges from +3 to −1 were calculated, in a supercell of 84 atoms whose images lie 9.9 Å apart. There, at one mean-value k-point, away from Γ, VASP relaxed 16 defect structures with PBEsol, and then, with r²SCAN, the best at each charge that the defect held. A relaxation stops, often at its first step in the second functional, once it is predicted to gain under 4 meV more in the first or 8 meV in the second, and that gain is counted. One that runs out of steps may have up to 50 meV left. The size correction (after Kumagai and Oba) uses a static permittivity of 7.5.", "Aligned by the mean electrostatic potential, HSE06's valence-band top lies 0.89 eV below r²SCAN's, and its conduction-band bottom 0.13 eV above r²SCAN's, whose gap is 5.95 eV with the supercell's settings. Unless it is said below, a deep level stays put while those edges move, so its depth changes by that edge's shift.", "At the level (0/−1) the hole is localised on a single O (one with 1 Li, 2 Mg and 1 Si neighbours). Its energy is taken from the orbital that it empties, in the distorted cell with that orbital filled, since r²SCAN would spread it out, and moves with the valence-band top from r²SCAN to HSE06. It isn't known whether the defect can turn positive, since no starting structure put a second hole into the first one's distortion.", "At a charge of −1, it has 6 O at 2.10 Å, where Mg had 6 O at 2.06 Å. At a charge of 0 the defect has the localised hole. 77% of its orbital is on one O. The O's bond to Si, of 1.64 Å, lengthens by 0.10 Å, its 2 bonds to Mg, of 2.03 Å, lengthen by 0.13 Å, and its bond to Li, of 2.10 Å, lengthens by 0.30 Å.", "At a charge of +1 it or the atoms near it can rearrange, but the best such structure that was found misses being stable by 0.61 eV where it comes nearest: it has 6 O at 1.89 to 2.16 Å, where Mg had 6 O at 2.06 Å, and lies 0.3 Å off the site, and two O have formed a bond of 1.55 Å.", "These energies put the crystal 27 meV per atom above its competing phases of other formulas, which is within the functional's error, so it is taken as level with them, which narrows the chemical potentials' range or fixes them.", "At a charge of 0 the defect can capture an electron from the conduction-band bottom, which frees 5.11 eV. The atoms then move, by 1.6 amu^½ Å in mass-weighted distance, and give 1.40 eV to phonons, so the emission peaks at 3.71 eV. Of that relaxation, 0.44 eV is the correction for the cell's size, mostly for the ions' polarisation beyond it. The motion and its forces are only those within the cell. By the forces that set off that motion, the phonons' mean energy is 79 meV, and so the Huang–Rhys factor is 18. That makes the band 0.78 eV wide at half its height in the cold, and 0.82 eV at 300 K. The two states' parabolas cross 2.5 eV up, which is the classical barrier to capture without light. Any error in HSE06's gap passes into these energies. Stiff modes rule the phonons' mean energy, so the Huang–Rhys factor is a lower bound. In our tests in GaN, this method's emission peaks were 0.15 to 0.9 eV too low.", "By this method a hole also traps itself in the perfect crystal, by 0.84 eV, so no more than the rest of its depth binds it to the defect.", "O₂ is taken as no richer than at 1000 K and 1 bar, and all else is at 0 K. With the Fermi level less than 3.58 eV below the conduction-band bottom its energy is below zero, so it would form until it had pushed the Fermi level back.", "Only the nearest neighbours are listed, so longer bonds may be left out. HSE06 often makes so wide a gap too narrow, by a few tenths of an eV or, in the widest, by over 2 eV, so levels may lie further from one edge or both than is given, and one just inside the true gap may be missed. The edges' error also passes into the formation energies of charged states, and of those with a shallow or localised carrier.", "The remaining notes are on the crystal's structure and ground state.", "The crystal lies 55 meV per atom above another structure of this formula, a measured one (COD 9014297) in space group Pnma."]}, "run_times": {"this_property": ["Our DFT code, r²SCAN single point (14 atoms, 4×4×4 k-mesh): 2 s on 4 vCPUs (AMD EPYC 9R45).", "Our DFT code, HSE06 single point with band energies (14 atoms, 4×4×4 k-mesh, bands at 1 k-point): 18 s on 16 vCPUs (AMD EPYC).", "Our DFT code, r²SCAN single point with band energies (14 atoms, 5×5×5 k-mesh, bands at 4 k-points): 6 s on 4 vCPUs (AMD EPYC).", "Our DFT code, r²SCAN DFPT Γ-point phonons, permittivity and Born charges with their ground state (14 atoms, 4×4×4 k-mesh, further k-points of its own for the field's response): 22 s on 4 vCPUs (AMD EPYC 9R45).", "pydefect, finite-size charge corrections, 21 runs: 2 to 3 s each on 4 vCPUs (AMD EPYC), summing to 46 s.", "Its runs, timed or not, include those on the perfect crystal, and any on an element, but not those behind its hull of competing phases."]}}